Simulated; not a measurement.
{"series": "One layer on BiTeCl (Te–Bi–Cl from the bottom), parallel, on a common lattice", "what_changes": "the upper layer", "about": "These values are gathered from the members' own records, and the series may have further members that aren't given here. A pair of members is compared in the methods that have both. The methods disagree on it if two put it in opposite orders, each by more than any stated margin, and it's otherwise too close to tell if one is within that margin. Signs are counted likewise. A percentage is null where the mean size is within the margin. Agreement between methods doesn't show that they're right.", "quantities": [{"quantity": "the barrier to sliding out of the lower hollow, in meV per cell"}, {"quantity": "the binding energy, in meV/Å²"}, {"quantity": "the spacing in the lower hollow, in Å", "methods_and_checks": ["Plane-wave PAW DFT in VASP, for free-standing layers with static nuclei, each in its method's own structure. Any values in HSE06 or the RPA are instead single points on the r²SCAN+rVV10 structures. Each layer's type of structure is assumed, and it may never have been made in that form. r²SCAN+rVV10's steps are 10% off measured ones in bilayers and 20% in thicker stacks, for BN and dichalcogenides. It puts MoS₂'s above those of WS₂, MoSe₂ and WSe₂, where the one study of all four puts it lowest. Barriers, binding energies and gaps weren't checked against measurements, and the one wall's width that was is 51% too large. "], "members": [{"member": "BiTeCl (Cl–Bi–Te from the bottom)", "r²SCAN+rVV10": 2.654, "LDA": 2.504}, {"member": "BiTeCl (Te–Bi–Cl from the bottom)", "r²SCAN+rVV10": 3.04, "LDA": 2.789}], "agreement": {"margin": 0.005, "all methods": {"on_each_member's_sign": {"agree": 2, "disagree": 0}, "on_each_pair's_order": {"agree": 1, "disagree": 0}}, "LDA against r²SCAN+rVV10": {"on_each_member's_sign": {"agree": 2, "disagree": 0}, "on_each_pair's_order": {"agree": 1, "disagree": 0}, "mean_difference": -0.2, "mean_absolute_difference_as_percent_of_the_mean_size": 7.0, "mean_absolute_difference_in_changes_between_members_as_percent_of_their_mean_size": 26.2}}}, {"quantity": "the gap in the hollow that is lower in r²SCAN+rVV10, in eV", "methods_and_checks": ["Plane-wave PAW DFT in VASP, for free-standing layers with static nuclei, each in its method's own structure. Any values in HSE06 or the RPA are instead single points on the r²SCAN+rVV10 structures. Each layer's type of structure is assumed, and it may never have been made in that form. r²SCAN+rVV10's steps are 10% off measured ones in bilayers and 20% in thicker stacks, for BN and dichalcogenides. It puts MoS₂'s above those of WS₂, MoSe₂ and WSe₂, where the one study of all four puts it lowest. Barriers, binding energies and gaps weren't checked against measurements, and the one wall's width that was is 51% too large. "], "members": [{"member": "BiTeCl (Cl–Bi–Te from the bottom)", "r²SCAN+rVV10": 2.048, "LDA": 1.695, "HSE06": 2.361}, {"member": "BiTeCl (Te–Bi–Cl from the bottom)", "r²SCAN+rVV10": 1.198, "LDA": 1.021, "HSE06": 1.446}], "agreement": {"margin": 0.02, "all methods": {"on_each_member's_sign": {"agree": 2, "disagree": 0}, "on_each_pair's_order": {"agree": 1, "disagree": 0}}, "LDA against r²SCAN+rVV10": {"on_each_member's_sign": {"agree": 2, "disagree": 0}, "on_each_pair's_order": {"agree": 1, "disagree": 0}, "mean_difference": -0.265, "mean_absolute_difference_as_percent_of_the_mean_size": 16.3, "mean_absolute_difference_in_changes_between_members_as_percent_of_their_mean_size": 20.7}, "HSE06 against r²SCAN+rVV10": {"on_each_member's_sign": {"agree": 2, "disagree": 0}, "on_each_pair's_order": {"agree": 1, "disagree": 0}, "mean_difference": 0.281, "mean_absolute_difference_as_percent_of_the_mean_size": 17.3, "mean_absolute_difference_in_changes_between_members_as_percent_of_their_mean_size": 7.6}}}]}